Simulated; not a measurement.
{"title": "an adsorbed RuOCl taking Cl from the terrace, and leaving as RuOCl₂, on Ru(10-10) with 6 Cl on the cell's terrace", "sort": "a metal adatom's uptake of a ligand, and its desorption", "process": "chemical etching, by neutral molecules or atoms in a vacuum, with no ions, light or solvent", "equation": "*RuOCl + *Cl → RuOCl₂(g)", "notation": "A star marks an atom or group that is bound to the metal, and (g) one molecule in the gas. The adatom is written with every ligand that touches it, whether or not that also touches the terrace.", "surface": "Ru(10-10), with one Ru adatom as *RuOCl, and 6 further Cl on the terrace in each cell (6.5 per nm²). A learned potential relaxed 240 arrangements, and DFT 3 of the lowest that have just those ligands on the adatom, a further Cl near it and a whole terrace. The lowest that kept those ligands and the terrace in DFT is used, and another form may be lower.", "series": [{"series": "A metal's adatom takes a ligand from the terrace and desorbs (the element that it takes: Cl; the atoms of that element that it already has: 1; its other ligands, which are O atoms: 1; the atoms of that element on the cell's terrace: 6)", "what_changes": "the metal and its face", "here": "Ru on Ru(10-10)"}, {"series": "A metal's adatom takes a ligand from the terrace and desorbs (the metal and its face: Ru on Ru(10-10); the element that it takes: Cl; its other ligands, which are O atoms: 1; the atoms of that element on the cell's terrace: 6)", "what_changes": "the atoms of that element that it already has", "here": 1}, {"series": "A metal's adatom takes a ligand from the terrace and desorbs (the metal and its face: Ru on Ru(10-10); the element that it takes: Cl; the atoms of that element that it already has: 1; the atoms of that element on the cell's terrace: 6)", "what_changes": "its other ligands, which are O atoms", "here": 1}, {"series": "A metal's adatom takes a ligand from the terrace and desorbs (the metal and its face: Ru on Ru(10-10); the element that it takes: Cl; the atoms of that element that it already has: 1; its other ligands, which are O atoms: 1)", "what_changes": "the atoms of that element on the cell's terrace", "here": 6}], "method": {"slab": "The slab was cut from the bulk crystal, with 8 atomic layers. The lowest 4 are held at the bulk's places. For this record DFT relaxed all but the 32 held atoms of the slab's 73 (Ru₆₅OCl₇), in a periodic cell of 10.79 by 10.07 Å at 122° (0.92 nm²) that is 25 Å high.", "dft": "Plane-wave PAW DFT, with a cutoff of 540 eV (around which the plane waves fade out), a 3×3 mesh of k-points centred on Γ, Gaussian smearing of 0.2 eV and a dipole correction. Each gas is one molecule in a box, at the same cutoff. Structures were converged on r²SCAN+rVV10's own forces, to 0.03 eV/Å unless a doubt says otherwise, by our optimiser, in which a learned potential only chooses the next point. Each energy is then a single point with a search for lower electronic states, magnetic ones included. The values in rev-vdW-DF2 and RPBE are such single points on r²SCAN+rVV10's structures, and not those methods' own minima or saddles. RPBE has no dispersion term, so can put a state that dispersion binds, as it does a large adsorbed molecule, far too high.", "search": "Paths were searched with the potential PET-MAD (PET-MAD-S 1.6, learned from r²SCAN without spin), with D3(BJ) added. From 8 choices of reacting atoms it relaxed 380 poses with the bonds half made, tried to climb from 13 of them to saddles, and drove the bonds from 40 other starts, and found 48 paths, repeats included. The choices were of these sorts: with Cl pulled along the terrace; with Cl pulled off the terrace. 7 of the lowest paths were then tried in DFT. The record gives the lowest, preferring those without side reactions. Each saddle has a negative curvature in DFT, and was followed down on both sides. A lower path, or another reaction altogether, may exist. Beside those counts, a second search from 50 new starts, with another learned potential, offered DFT two further paths. A further search with the first potential set a terrace's Cl down all around the group, and pulled it in from 4 places where it came to rest. That gave no path, or none that looked clearly better, for DFT to follow. Lastly, a learned potential tried 7 hops, turns and uptakes, in search of a lower route, with any minima that the terrace's symmetry or an exchange of like atoms relates taken as one. That gave none.", "zero_point_terms": "They are harmonic, from the vibrations of 13 atoms at and around the reacting bonds, with all the others held.", "warnings": "The optimiser's points go through the program's interface for dynamics, which can warn of a trajectory's energy whenever the search jumps to an unrelated structure. A real change of electronic state at a given structure shows against its single point, and is then listed as a doubt."}, "known_errors": ["This sort of step hasn't been checked against measurements. In a related check of 14 measured bonds of H, O, Cl and I atoms to metals, r²SCAN+rVV10 overbound by a mean 12% (28% in the four with a halogen), where RPBE erred by 5%.", "In 25 such steps whose site and path were searched again, from other seeds and harder, the barrier moved by a mean 0.09 eV (16%). It fell by 0.1 to 0.2 eV in four, and rose by 0.1 to 0.5 eV in six. ", "Energies are electronic ones, extrapolated to no smearing, with no zero-point, thermal or entropy terms and no spin–orbit coupling. They hold for this slab and coverage, and the slab's size wasn't varied for this case.", "The adatom stands for one that a step edge, an ion or earlier etching has supplied, and the cost of making it isn't included. Real metals often etch through a thicker reacted layer, or as dimers and trimers, which weren't calculated."], "doubts": ["The leaving molecule has an open shell, for which semilocal DFT without spin–orbit coupling is less sure. That bears only on the energies to the gas.", "Some of these results are doubtful; see the notes after them."], "reacting_bonds": {"mechanism_searched": "The adatom binds one more Cl, which may also stay bound to the terrace. The path ends at the adsorbed RuOCl₂, if that has a minimum, and the desorption is then given only as an energy.", "bonds_to_form": ["Ru65–Cl69"], "bonds_free_to_break_or_stay": ["Ru57–Cl69", "Ru52–Cl69"]}, "outcome": "One saddle was found on the path. The step's largest rise is from the surface before the step to the products apart. At the path's end the new ligand is on 2 terrace atoms.", "values": [{"quantity": "barrier", "definition": "The energy of the saddle less that of the surface before the step.", "eV": {"r²SCAN+rVV10": 0.42, "rev-vdW-DF2": 0.37, "RPBE": 0.33}, "agreement": "The slab's 2 methods with dispersion span 0.05 eV, or 12% of r²SCAN+rVV10's value.", "zero_point_term_to_add_eV": {"r²SCAN+rVV10": -0.03}}, {"quantity": "reverse barrier", "definition": "The energy of the saddle less that of the path's end.", "eV": {"r²SCAN+rVV10": 0.04, "rev-vdW-DF2": 0.03, "RPBE": 0.02}, "agreement": "The slab's 2 methods with dispersion span 0.01 eV.", "zero_point_term_to_add_eV": {"r²SCAN+rVV10": -0.02}}, {"quantity": "largest rise", "definition": "Each method's own largest rise from one state to a later one, between the reactants and the products, among the states that it calculated. In r²SCAN+rVV10 it's from the surface before the step to the products apart.", "eV": {"r²SCAN+rVV10": 5.67, "rev-vdW-DF2": 5.24, "RPBE": 2.71}, "agreement": "The slab's 2 methods with dispersion span 0.43 eV, or 8% of r²SCAN+rVV10's value.", "zero_point_term_to_add_eV": {"r²SCAN+rVV10": -0.06}}, {"quantity": "reaction energy", "definition": "The energy of the products apart less that of the surface before the step. It's negative where the step releases energy. The surface after is the lowest of 3 relaxed forms.", "eV": {"r²SCAN+rVV10": 5.67, "rev-vdW-DF2": 5.24, "RPBE": 2.71}, "agreement": "The slab's 2 methods with dispersion agree on the sign, and span 0.43 eV, or 8% of r²SCAN+rVV10's value. RPBE, without dispersion, has the same sign as r²SCAN+rVV10.", "zero_point_term_to_add_eV": {"r²SCAN+rVV10": -0.06}}, {"quantity": "reaction energy before anything leaves", "definition": "The energy of the path's end less that of the surface before the step. The path's end may not be the adsorbed product's lowest form.", "eV": {"r²SCAN+rVV10": 0.38, "rev-vdW-DF2": 0.35, "RPBE": 0.31}, "agreement": "The slab's 2 methods with dispersion agree on the sign, and span 0.03 eV, or 8% of r²SCAN+rVV10's value. RPBE, without dispersion, has the same sign as r²SCAN+rVV10.", "zero_point_term_to_add_eV": {"r²SCAN+rVV10": -0.01}}, {"quantity": "desorption energy of what leaves", "definition": "The energy of the products apart less that of the path's end. It includes the surface's relaxation afterwards, and no barrier to it was searched for. The path's end may not be the adsorbed product's lowest form.", "eV": {"r²SCAN+rVV10": 5.29, "rev-vdW-DF2": 4.9, "RPBE": 2.4}, "agreement": "The slab's 2 methods with dispersion agree on the sign, and span 0.39 eV, or 7% of r²SCAN+rVV10's value. RPBE, without dispersion, has the same sign as r²SCAN+rVV10.", "zero_point_term_to_add_eV": {"r²SCAN+rVV10": -0.05}}, {"quantity": "reaction energy to the lowest adsorbed product found", "definition": "The energy of the lowest adsorbed product found, less that of the surface before the step. It came from a later check, which compared the minima that DFT had already met with any new ones that a learned potential proposed and DFT relaxed. No path to it is given. In it the adatom is on 4 terrace atoms, and has O at 1.99 Å (on 2 terrace atoms), Cl at 2.29 Å (clear of the terrace) and Cl at 2.39 Å (on 2 terrace atoms).", "eV": {"r²SCAN+rVV10": 0.27, "rev-vdW-DF2": 0.19, "RPBE": -0.15}, "agreement": "The slab's 2 methods with dispersion agree on the sign, and span 0.08 eV, or 30% of r²SCAN+rVV10's value. RPBE, without dispersion, has the opposite sign to r²SCAN+rVV10."}, {"quantity": "desorption energy from the lowest adsorbed product found", "definition": "The energy of the products apart less that of this adsorbed product. No barrier to it was searched for.", "eV": {"r²SCAN+rVV10": 5.4, "rev-vdW-DF2": 5.06, "RPBE": 2.86}, "agreement": "The slab's 2 methods with dispersion agree on the sign, and span 0.34 eV, or 6% of r²SCAN+rVV10's value. RPBE, without dispersion, has the same sign as r²SCAN+rVV10."}], "rate_constants": {"about": "log₁₀ of rates in s⁻¹ over one saddle at one site, by harmonic transition-state theory. Each takes its method's energies, and r²SCAN+rVV10's quantum vibrations of the atoms that the zero-point terms cover, with those under 50 cm⁻¹ raised to that. The spread is that of the methods with dispersion. It isn't the whole error, since tunnelling, other paths, anharmonic motion and the other atoms' entropy are left out. None is given where a barrier is too low for the theory, or from a molecule that the method binds by under 3kT. They haven't been checked against measurements, and aren't rates of growth or etching.", "tables": [{"of": "From the surface before the step over the saddle. The products lie above this saddle, so the whole step can be far slower.", "rates": [{"celsius": 25, "log10_per_second": {"r²SCAN+rVV10": 6.1, "rev-vdW-DF2": 7.0, "RPBE": 7.7}, "spread_in_decades": 0.9}, {"celsius": 250, "log10_per_second": {"r²SCAN+rVV10": 9.2, "rev-vdW-DF2": 9.7, "RPBE": 10.0}, "spread_in_decades": 0.5}, {"celsius": 600, "log10_per_second": {"r²SCAN+rVV10": 10.8, "rev-vdW-DF2": 11.1, "RPBE": 11.3}, "spread_in_decades": 0.3}]}]}, "notes": ["In the surface after the step the other adsorbed Cl atoms are in the lowest arrangement that was relaxed for this record, so the energies to the gas include their rearranging.", "In rev-vdW-DF2 the atoms' moments differ much from r²SCAN+rVV10's in the surface before the step, the saddle, the path's end, the surface after the step and the leaving gas.", "In RPBE the atoms' moments differ much from r²SCAN+rVV10's in the surface before the step, the saddle, the path's end, the surface after the step and the leaving gas."], "states": {"about": "All of these are r²SCAN+rVV10's, unless a key names another method. An atom's number is its place in the cell, and a bonded neighbour is any atom within about 1.3 times the sum of the covalent radii, which at a saddle can be a mere contact. Energies count from the surface before the step, with any arriving gas far away. An imaginary wavenumber is from DFT's curvature along a direction that the optimiser's model gave, so its size is a lower limit. Atoms' moments are Hirshfeld's. Where a molecule has no bound empty level, its LUMO is a state of its box. A d band's centre is taken from 10 eV below the Fermi level to 5 eV above. The dipole is the whole cell's, and is positive where its positive end is on top.", "in_order": [{"state": "the surface before the step", "is": "a minimum", "energy_eV": 0.0, "lengths_Å": {"Ru65–Cl69": 3.66, "Ru57–Cl69": 2.43, "Ru52–Cl69": 2.55}, "bonded_neighbours_Å": {"Ru52": "Cl69 2.55, 10 Ru at 2.62 to 2.72", "Ru57": "Cl69 2.43, Cl71 2.44, 8 Ru at 2.60 to 2.74", "Ru65": "O66 1.94, Cl67 2.33, Ru63 2.51, Ru55 2.54, Ru62 2.60, Ru49 2.61", "Cl69": "Ru57 2.43, Ru63 2.50, Ru52 2.55"}, "bader_charges_e": {"Ru52": 0.14, "Ru57": 0.26, "Ru65": 0.51, "Cl69": -0.46}, "moments_muB": {"cell": 0.63, "Ru52": 0.01, "Ru57": -0.02, "Ru65": 0.04, "Cl69": 0.0}, "work_function_eV": 4.85, "d_band_centres_from_the_fermi_level_eV": {"Ru52": -2.11, "Ru57": -2.0, "Ru65": -1.56}, "cell's_moment_by_method_muB": {"r²SCAN+rVV10": 0.6, "rev-vdW-DF2": 0.0, "RPBE": 0.0}, "dipole_e_Å": 0.01}, {"state": "the path's start", "is": "a minimum", "energy_eV": 0.0, "lengths_Å": {"Ru65–Cl69": 3.66, "Ru57–Cl69": 2.43, "Ru52–Cl69": 2.55}}, {"state": "the saddle", "is": "a saddle", "energy_eV": 0.42, "lengths_Å": {"Ru65–Cl69": 2.65, "Ru57–Cl69": 2.64, "Ru52–Cl69": 3.43}, "angles_deg": {"Ru57–Cl69–Ru65": 87, "Ru52–Cl69–Ru65": 107}, "imaginary_wavenumber_per_cm": 167, "bonded_neighbours_Å": {"Ru52": "10 Ru at 2.59 to 2.73", "Ru57": "Cl71 2.48, Cl69 2.64, 8 Ru at 2.59 to 2.74", "Ru65": "O66 1.93, Cl67 2.35, Cl69 2.65, Ru49 2.55, Ru55 2.56, Ru63 2.57, Ru62 2.62", "Cl69": "Ru63 2.42, Ru57 2.64, Ru65 2.65"}, "bader_charges_e": {"Ru52": 0.07, "Ru57": 0.23, "Ru65": 0.64, "Cl69": -0.49}, "moments_muB": {"cell": 0.05, "Ru52": 0.01, "Ru57": -0.04, "Ru65": -0.46, "Cl69": -0.02}, "work_function_eV": 4.96, "dipole_e_Å": -0.05, "other_bonds_since_the_reactants": "Ru55–O66 formed, and Ru63–O66 parted"}, {"state": "the path's end", "is": "a minimum", "energy_eV": 0.38, "lengths_Å": {"Ru65–Cl69": 2.56, "Ru57–Cl69": 2.76, "Ru52–Cl69": 3.52}, "bonded_neighbours_Å": {"Ru52": "10 Ru at 2.58 to 2.73", "Ru57": "Cl71 2.48, Cl69 2.76, 8 Ru at 2.58 to 2.73", "Ru65": "O66 1.95, Cl67 2.34, Cl69 2.56, Ru49 2.54, Ru55 2.55, Ru63 2.57, Ru62 2.63", "Cl69": "Ru63 2.41, Ru65 2.56, Ru57 2.76"}, "bader_charges_e": {"Ru52": 0.06, "Ru57": 0.21, "Ru65": 0.63, "Cl69": -0.49}, "moments_muB": {"cell": 0.15, "Ru52": -0.01, "Ru57": -0.08, "Ru65": 0.02, "Cl69": 0.0}, "work_function_eV": 4.97, "dipole_e_Å": -0.05, "other_bonds_since_the_reactants": "Ru55–O66 formed, and Ru63–O66 parted"}, {"state": "the surface after the step", "is": "a minimum", "bonded_neighbours_Å": {"Ru52": "Cl71 2.53, 10 Ru at 2.61 to 2.70", "Ru57": "Cl73 2.43, Cl71 2.46, 8 Ru at 2.61 to 2.75"}, "bader_charges_e": {"Ru52": 0.12, "Ru57": 0.23}, "moments_muB": {"cell": 0.0, "Ru52": 0.03, "Ru57": -0.12}, "work_function_eV": 5.16, "cell's_moment_by_method_muB": {"r²SCAN+rVV10": 0.0, "rev-vdW-DF2": 0.0, "RPBE": 0.0}, "dipole_e_Å": -0.14}, {"state": "the leaving gas", "is": "a molecule of RuOCl₂", "lengths_Å": {"Ru65–Cl69": 2.18}, "bonded_neighbours_Å": {"Ru65": "O66 1.66, Cl69 2.18, Cl67 2.18", "Cl69": "Ru65 2.18"}, "bader_charges_e": {"Ru65": 1.38, "Cl69": -0.39}, "moments_muB": {"molecule": 2.0, "Ru65": 1.44, "O66": 0.28, "Cl67": 0.14, "Cl69": 0.14}, "homo_lumo_gap_eV": {"r²SCAN+rVV10": 1.11}}]}, "structures": {"about": "Positions in Å of the reacting groups and the atoms that hold them, with the vacuum along +z. The minima and saddles are r²SCAN+rVV10's. The slab is periodic in its plane, so two bonded atoms may be printed a cell apart.", "the path's start": "Ru49 4.02 5.30 12.99; Ru52 4.05 9.54 12.99; Ru55 1.37 5.33 12.94; Ru57 5.37 7.41 13.76; Ru61 0.02 7.38 13.81; Ru62 2.68 3.22 13.71; Ru63 2.69 7.43 13.75; Ru64 5.37 3.22 13.81; Ru65 2.58 5.37 15.17; O66 1.37 6.88 15.25; Cl67 4.24 3.94 15.95; Cl69 4.11 8.69 15.39", "the saddle": "Ru49 4.03 5.28 12.98; Ru52 4.07 9.56 12.93; Ru55 1.36 5.35 13.00; Ru57 5.35 7.47 13.76; Ru61 0.07 7.39 13.78; Ru62 2.68 3.21 13.74; Ru63 2.72 7.48 13.66; Ru64 5.37 3.23 13.84; Ru65 2.73 5.40 15.17; O66 0.93 6.10 15.07; Cl67 4.48 4.07 16.00; Cl69 3.74 7.76 15.83", "the path's end": "Ru49 4.02 5.28 12.97; Ru52 4.07 9.56 12.93; Ru55 1.34 5.36 13.05; Ru57 5.36 7.47 13.74; Ru61 0.06 7.41 13.77; Ru62 2.68 3.19 13.74; Ru63 2.73 7.49 13.67; Ru64 5.36 3.23 13.84; Ru65 2.76 5.40 15.17; O66 0.90 5.96 14.96; Cl67 4.52 4.09 16.00; Cl69 3.63 7.70 15.89"}, "notes_on_the_results": {"doubts": ["In r²SCAN+rVV10 this slab is slightly lower with weak magnetic moments, which are probably an artefact of the functional.", "At the saddle none of the step's own bonds is clearly forming or breaking: each is either well beyond a bond's length or little changed by the unstable mode, in which O66 moves most. So it's either a very loose saddle or that of another motion on the way, such as a group's turning. Values that rest on it are this path's, and a better path may lie lower."]}, "run_times": ["search for an adatom's site with the learned potential PET-MAD and D3(BJ), 2 runs (73 atoms): 370 to 896 s each on 16 vCPUs (AMD EPYC, Intel Xeon).", "r²SCAN+rVV10 relaxation, with the learned potential PET-MAD choosing the steps, 14 runs (69 to 73 atoms): 193 to 2,789 s each on 16 vCPUs (AMD EPYC 9755, Intel Xeon, Intel Xeon 6975P-C).", "r²SCAN+rVV10 single point, with a search for lower electronic states, 17 runs (69 to 73 atoms): 1,624 to 4,737 s each on 16 vCPUs (AMD EPYC, AMD EPYC 9755, Intel Xeon, Intel Xeon 6975P-C, Intel Xeon Platinum 8259CL).", "r²SCAN+rVV10 relaxations of a molecule in the DFT code, from several shapes and spins (4 atoms): 1,267 s on 8 vCPUs (AMD EPYC).", "starts for a second search with the learned potential PET-MAD and D3(BJ), 2 runs (73 atoms): 140 to 146 s each on 8 vCPUs (Intel Xeon).", "searches for saddles and their ends with a learned potential, and not DFT, 6 runs (73 atoms): 2 to 8 s each on one shared H100.", "single points on a second search's paths with the learned potential PET-MAD and D3(BJ), 2 runs (73 atoms): 51 to 88 s each on 4 vCPUs (AMD EPYC).", "search for the step's paths with the learned potential PET-MAD and D3(BJ), 2 runs (73 atoms): 514 to 1,038 s each on 16 vCPUs (AMD EPYC, Intel Xeon).", "r²SCAN+rVV10 search for saddles and their ends in the DFT code, with the learned potential PET-MAD choosing the steps (73 atoms): 11,739 s on 16 vCPUs (AMD EPYC).", "relaxations with the learned potential PET-MAD and D3(BJ) (69 atoms): 382 s on 8 vCPUs (AMD EPYC).", "r²SCAN+rVV10 relaxation of a molecule in the DFT code, with the learned potential PET-MAD choosing the steps, 4 runs (4 atoms): 150 to 607 s each on 8 vCPUs (AMD EPYC, AMD EPYC 9755).", "r²SCAN+rVV10 single point of a molecule in the DFT code, with a search for lower electronic states, 2 runs (4 atoms): 87 to 93 s each on 8 vCPUs (AMD EPYC, AMD EPYC 9755).", "rev-vdW-DF2 single point of a molecule in the DFT code, with a search for lower electronic states (4 atoms): 144 s on 8 vCPUs (AMD EPYC).", "RPBE single point of a molecule in the DFT code, with a search for lower electronic states (4 atoms): 77 s on 8 vCPUs (AMD EPYC).", "rev-vdW-DF2 single point, with a search for lower electronic states, 2 runs (73 atoms): 533 to 672 s each on 16 vCPUs (AMD EPYC 9755).", "RPBE single point, with a search for lower electronic states, 2 runs (73 atoms): 733 to 970 s each on 16 vCPUs (AMD EPYC 9755, Intel Xeon Platinum 8259CL).", "rev-vdW-DF2 single points on 3 structures in the DFT code, with a search for lower electronic states (73 atoms): 2,089 s on 16 vCPUs (Intel Xeon Platinum 8488C).", "RPBE single points on 3 structures in the DFT code, with a search for lower electronic states (73 atoms): 1,327 s on 16 vCPUs (Intel Xeon).", "r²SCAN+rVV10 force constants by finite differences in the DFT code, 4 runs (69 to 73 atoms): 4,535 to 9,035 s each on 16 vCPUs (AMD EPYC, AMD EPYC 9755, Intel Xeon).", "r²SCAN+rVV10 force constants by finite differences in the DFT code (4 atoms): 368 s on 8 vCPUs (AMD EPYC).", "search for paths from an adatom's other sides with the learned potential PET-MAD and D3(BJ) (73 atoms): 588 s on 16 vCPUs (Intel Xeon).", "relaxations with a learned potential, and not DFT (73 atoms): 1 s on one shared H100."]}